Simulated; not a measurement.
{"formula": "LaCuOS", "space_group": "P4/nmm", "property": "point defect", "of": {"defect": "Mg on La's site"}, "method": {"name": "HSE06 supercell at one k-point, with the atoms held where r²SCAN left them after a search in PBEsol, and corrected for its size", "program": "VASP 6.6.1, with our DFT code for the band gap and the permittivities, and pydefect 0.10.1 for the correction"}, "notes": ["Charges from +1 to −1 were calculated, in a supercell of 64 atoms whose images lie 11.3 Å apart. There, at one mean-value k-point, away from Γ, VASP relaxed eight defect structures with PBEsol, and then, with r²SCAN, the best at each charge that the defect held. A relaxation stops, often at its first step in the second functional, once it is predicted to gain under 4 meV more in the first or 8 meV in the second, and that gain is counted. One that runs out of steps may have up to 50 meV left. The size correction (after Kumagai and Oba) uses a static permittivity of 17 to 23 by axis.", "Only the nearest neighbours are listed, so longer bonds may be left out.", "The remaining notes are on the crystal's structure and ground state.", "r²SCAN puts Cu's and Ag's filled d levels too high, so such a compound's gap is typically 0.6 to 1.1 eV too narrow, and can close."], "caution": "Some of these results are doubtful; see the notes after them.", "structure": {"origin_choice": 2, "cell": {"a": 3.98, "c": 8.536}, "sites": [["La", "2c", 0.25, 0.25, 0.3515], ["Cu", "2a", 0.75, 0.25, 0], ["O", "2b", 0.75, 0.25, 0.5], ["S", "2c", 0.25, 0.25, 0.8419]], "relaxed_in": "r²SCAN", "starting_structure": "a measured one from the Crystallography Open Database"}, "values": {"host_band_gap_eV": 2.89, "stable_charges": [0, -1], "transition_levels": [{"charges": "0/-1", "above_valence_band_eV": 0.04, "below_conduction_band_eV": 2.85, "kind": "shallow acceptor"}]}, "ground_state": {"method": "r²SCAN", "program": "our DFT code", "energy_above_hull_meV_per_atom": 0, "magnetic_order": "none"}, "notes_on_the_results": {"notes": ["VASP then ran HSE06 on two of the defect's structures and on the perfect cell, with the atoms held. Those are the states that were stable in r²SCAN or might become so, and the hybrid hasn't tested any other charge. The valence-band top is the perfect cell's highest level, moved by r²SCAN's step from its k-point to the true top, and the gap of 2.9 eV is HSE06's by our DFT code.", "As the Fermi level rises through the gap, the defect's charge goes from 0 to −1. (0/−1) is shallow: no deeper state of its hole was found, and a hydrogen-like model with a calculated band mass of 1.2 free-electron masses binds it by roughly 0.04 eV. No positive state was found to be stable in the gap.", "Counting from the valence-band top, the study from r²SCAN's energies, in the same gap, has (0/−1) shallow, about 0.04 eV from the valence-band top by a hydrogen-like model.", "At a charge of −1, it has 4 O at 2.00 Å, where La had 4 O at 2.36 Å and 4 S at 3.26 Å (of which 4 S are now 3.80 Å away), and lies 0.9 Å off the site.", "In HSE06 some of the charge is in a band at a charge of 0, so that state is left out.", "Much of the conduction-band bottom lies on La, whose 4f levels r²SCAN misplaces, so the defect's levels are less sure than usual.", "These further numbers aren't settled. A state at a charge of 0 isn't counted, since some of the charge is in a band. If it is counted, then by HSE06's own states, at 0 and −1, (0/−1) lies 0.14 eV above the valence-band top. The energy of so spread a hole depends on the cell. At its one k-point, the perfect crystal's highest filled level lies 0.11 eV below the valence-band top, and the hole gains up to 0.12 eV by exchange with itself.", "A shallow level's depth isn't the hybrid's own, since the model takes its mass and permittivity from the study in r²SCAN. HSE06 often makes so wide a gap too narrow, by a few tenths of an eV or, in the widest, by over 2 eV, so levels may lie further from one edge or both than is given, and one just inside the true gap may be missed."], "on_the_method": {"known_error": "Only two deep acceptors' levels were checked, which were 0.06 and 0.13 eV deeper than measured."}}, "run_times": {"this_property": ["Our DFT code, r²SCAN single point (8 atoms, 64 k-points): 6 s on 4 vCPUs (AMD EPYC).", "Our DFT code, HSE06 single point (8 atoms, 64 k-points): 16 s on 16 vCPUs (AMD EPYC).", "Our DFT code, r²SCAN single point with band energies (8 atoms, 128 k-points, bands at 4 k-points): 6 s on 4 vCPUs (AMD EPYC).", "Our DFT code, r²SCAN DFPT Γ-point phonons, permittivity and Born charges with their ground state (8 atoms, 100 k-points, further k-points of its own for the field's response): 33 s on 16 vCPUs (AMD EPYC).", "pydefect, finite-size charge corrections, 8 runs: 2 to 3 s each on 4 vCPUs, summing to 19 s.", "Its runs, timed or not, include those on the perfect crystal, and the semilocal search for the defect's structures."]}}